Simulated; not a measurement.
{"formula": "Sc4SnC2Bi", "space_group": "P-6m2", "property": "orbital make-up of the electronic states", "method": {"name": "r²SCAN, with Löwdin's projections of the states", "program": "our DFT code", "known_error": "In our tests on 61 crystals, our DFT code and VASP agreed within 0.05 eV on a centre and 1 point on a share nine times in ten, but another choice of orbitals often changes a share by 10 to 60% of itself, and typically moves a centre by 0.1 eV, or by 0.3 for an early metal's d and 0.7 for a metal's p."}, "notes": ["Our DFT code projects the states on free atoms' orbitals, made orthogonal by Löwdin's method, and our own script averages over energy, so counts and shares are approximate.", "A shell's centre is the mean energy of the middle 80% of its filled states, over all its element's atoms, and its marks are the means around their 10% and 90% points. Its count includes its share of the bonds, so a formally empty shell has one too.", "Energies are from the Fermi level, and states are counted down to −17 eV. A shell may have gaps between its marks, so its centre is a mean and needn't be a level. Weight in a distant band can pull a mark far out, and the centre too.", "Densities of states are of both spins, and are converged to about 5%, except beside narrow peaks and in dips. Those at the Fermi level are averaged over about 0.1 eV, so beside a steep edge they take in its tail.", "The rest of the states lies in shells that aren't named, such as most elements' outer s, or in no orbital, as between the atoms. Most metals' empty p shells aren't projected on, so their neighbours' counts and shares take in part of that weight.", "The d shell of Sc is wide enough to take in part of the neighbours' states, so its weight in the filled states and at the Fermi level can be too high.", "These states are calculated without spin–orbit coupling, which would split Bi 6p and Sn 5p."], "values": {"filled_shells": {"Sc 3d": {"electrons_per_atom": 1.7, "centre_eV": null, "lower_mark_eV": null, "upper_mark_eV": -0.7}, "Sn 5s": {"electrons_per_atom": 1.5, "centre_eV": -7.08, "lower_mark_eV": -9.2, "upper_mark_eV": -3.3}, "Sn 5p": {"electrons_per_atom": 2.9, "centre_eV": -2.31, "lower_mark_eV": null, "upper_mark_eV": -0.9}, "C 2p": {"electrons_per_atom": 3.5, "centre_eV": -2.27, "lower_mark_eV": -3.6, "upper_mark_eV": -1.6}, "Bi 6s": {"electrons_per_atom": 1.8, "centre_eV": -11.44, "lower_mark_eV": -13.1, "upper_mark_eV": -7.5}, "Bi 6p": {"electrons_per_atom": 3.6, "centre_eV": -3.22, "lower_mark_eV": null, "upper_mark_eV": -1.1}}, "states_at_the_fermi_level_per_eV_per_atom": 0.44, "mean_states_per_eV_per_atom_in_ranges_from_the_fermi_level": {"−1.5 to 0 eV": 0.32, "−0.3 to 0 eV": 0.32, "0 to 0.3 eV": 0.35, "0 to 1.5 eV": 0.45}, "shares_at_the_fermi_level_percent": {"Sc 3d": 77, "Sn 5p": 9, "Bi 6p": 8, "C 2p": 1, "Sn 5s": 1, "the rest": 4}, "states_at_the_fermi_level_per_eV_per_atom_of_its_element": {"Sc 3d": 0.68, "Sn 5s": 0.026, "Sn 5p": 0.31, "C 2p": 0.018, "Bi 6s": 0.014, "Bi 6p": 0.27}}, "structure": {"cell": {"a": 3.412, "c": 14.706}, "sites": [["Sc", "2g", 0, 0, 0.3287], ["Sc", "2h", "1/3", "2/3", 0.1664], ["Sn", "1a", 0, 0, 0], ["C", "2i", "2/3", "1/3", 0.2506], ["Bi", "1d", "1/3", "2/3", 0.5]], "relaxed_in": "r²SCAN", "starting_structure": "a calculated one from the Open Quantum Materials Database"}, "ground_state": {"method": "r²SCAN", "program": "our DFT code", "energy_above_hull_meV_per_atom": 0, "magnetic_order": "none"}, "notes_on_the_results": {"notes": ["Part of Sc 3d lies far down, among the s bands, which pull its lower mark down to −7.4 eV, and can pull its centre too, which comes out at −2.38 eV, so neither is given as a value.", "Part of Sn 5p lies far down, among the s bands, which pull its lower mark down to −6.0 eV, so that isn't given as a value.", "Part of Bi 6p lies far down, among the s bands, which pull its lower mark down to −6.0 eV, so that isn't given as a value.", "Within 1.5 eV of the Fermi level the density of states, per eV and atom and averaged over about 0.1 eV, is highest (0.88) at −1.35 eV. Within 1.5 eV of the Fermi level it is lowest (0.14) at −0.70 eV."]}, "run_times": {"this_property": ["Our DFT code, r²SCAN single point with density of states (8 atoms, 432 k-points, 2,420-point k-mesh for the density of states): 46 s on 4 vCPUs (AMD EPYC)."]}}